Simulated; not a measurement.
{"conductor": "Pt2Si (space group I4/mmm)", "space_group": "I4/mmm (139)", "shape": "a free-standing wire along [100]", "atoms_in_the_bare_cut's_repeat": "Pt16Si8", "nominal_diameter_nm_at_r²SCAN's_lattice": 1.09, "series": ["The wires of Pt2Si (space group I4/mmm) along [100]", "Conductors' bare wires of about 1.25 nm in diameter"], "about": "The ballistic conductance counts the channels that are open along the current, with the atoms at rest. It's the most that this perfect periodic structure could pass, with ideal contacts, and isn't a resistivity: a real line conducts far less once it's longer than a mean free path, and roughness can scatter its surface's states most.", "method": "Plane-wave PAW DFT in VASP, in r²SCAN, PBEsol, RPBE and PBEsol+SOC, at 450 eV, with the datasets Si and Pt, about 11 Å of vacuum and no dipole correction. The structure is r²SCAN's, and in PBEsol and RPBE it's scaled evenly to that method's own bulk volume, without being relaxed again. PBEsol+SOC adds spin–orbit coupling to PBEsol's converged potential, without further self-consistency. The self-consistent run, which gives the work function, has a Gaussian smearing of 0.06 eV, and k-points that span 60 Å or more. In its fixed potential we took the bands and their slopes at 48 k-points in r²SCAN, on a mesh that is 3 times as fine near the Fermi level. Our own script then continued each level linearly across its cell of that mesh, found the chemical potential at 300 K, and averaged the number of open channels over the electrons' energies. The bulk's values are calculated likewise, along the same direction. The nominal diameter and cross-section are those of a cylinder that holds the conductor's atoms at the bulk's mean volume for an atom. The excess energy is at 0 K, over as much of the bulk crystal as its atoms make. 1 fΩ m² is 10⁻¹⁵ Ω m², and one quantum is 77.5 µS.", "structure_found_by": "Of the round cuts of about this diameter through the crystal, we took the one that breaks the fewest bonds for its girth and keeps near the formula, by a count of bonds and not by DFT. It keeps r²SCAN's bulk lattice along its axis, in the shortest repeat. PBEsol relaxed all its atoms, both as cut and from a shaken start with no symmetry. The shaken one ended no lower, to within 8 meV, so r²SCAN then relaxed the other. Longer repeats and other packings weren't searched, so it needn't be the lowest form, and a real wire might reconstruct or break up. r²SCAN's relaxation has 0.1 eV of smearing, and k-points that span 80 Å or more. With those it also tried a start with parallel moments and one with mixed signs. No moment of 0.1 μB stayed that lowers the cell by 3 meV, so the final runs start with no spin. r²SCAN was also searched again with its final run's settings, from parallel and mixed moments, and the lowest settled state is taken if it's over 3 meV lower, in that method alone and with no further relaxation.", "tests": "Our sums gave free electrons' exact conductance within 1% in one, two and three dimensions, but they can miscount at a node or a small gap, usually upwards, unless the mesh there is very fine. Several metals' bulk conductances are within about 1% of those that a second code, our DFT code, gave by another method, and CoSi's and CuAl2's within 3%. A finer mesh moved most tested bulks' by at most about 1%. In six wires, of Cu, Ru, Mo, NiAl, CoSi and NbAs, a cutoff of 600 eV, 5 Å more vacuum or denser k-points in the self-consistent run moved r²SCAN's conductance by at most 1.3%, its excess energy by 0.2% and its work function by 0.09 eV (2%). Two other settings matter more. ", "lab_check": "The conductance hasn't been checked against measurements. The work functions missed our check, on 24 clean faces of ten elements, in films of 1.5 nm or more, against Derry, Kern and Worth's recommended values (as arXiv:1902.07811 quotes them). On average r²SCAN's were 0.28 eV (5.9%) off, PBEsol's 0.20 eV (4.2%) and RPBE's 0.41 eV (8.7%), mostly too low, where our mark was 5%. Their changes between faces were 38 to 43% off, against a mark of 35%, though about 89% had the right sign.", "results": {"r²SCAN": {"ballistic_conductance_along": {"[100]": {"in_quanta_of_2e2_over_h": 8.02, "per_area_of_the_cross_section_per_fOhm_m2": 0.66, "the_bulk's_per_fOhm_m2": 0.497, "over_the_bulk's": 1.33, "quanta_with_the_chemical_potential_shifted_by_eV": {"-0.2": 7.7, "-0.1": 7.16, "+0.1": 6.08, "+0.2": 5.02}, "conductivity_over_the_bulk's_if_all_states_had_one_lifetime": 0.664}}, "density_of_states_at_the_chemical_potential_per_eV_and_atom_of_the_conductor": 0.523, "the_bulk's_density_of_states": 0.236, "work_function_eV": 5.12, "excess_energy_eV_per_atom": 0.602, "excess_energy_per_nominal_surface_J_m2": 1.71}, "PBEsol": {"lengths_scaled_by": 0.9962, "ballistic_conductance_along": {"[100]": {"in_quanta_of_2e2_over_h": 8.32, "per_area_of_the_cross_section_per_fOhm_m2": 0.69, "the_bulk's_per_fOhm_m2": 0.5, "over_the_bulk's": 1.38, "quanta_with_the_chemical_potential_shifted_by_eV": {"-0.2": 6.96, "-0.1": 7.5, "+0.1": 5.84, "+0.2": 5.02}, "conductivity_over_the_bulk's_if_all_states_had_one_lifetime": 0.682}}, "density_of_states_at_the_chemical_potential_per_eV_and_atom_of_the_conductor": 0.544, "the_bulk's_density_of_states": 0.248, "work_function_eV": 5.16, "excess_energy_eV_per_atom": 0.641, "excess_energy_per_nominal_surface_J_m2": 1.83}, "RPBE": {"lengths_scaled_by": 1.0118, "ballistic_conductance_along": {"[100]": {"in_quanta_of_2e2_over_h": 8.24, "per_area_of_the_cross_section_per_fOhm_m2": 0.662, "the_bulk's_per_fOhm_m2": 0.489, "over_the_bulk's": 1.36, "quanta_with_the_chemical_potential_shifted_by_eV": {"-0.2": 7.35, "-0.1": 7.26, "+0.1": 5.99, "+0.2": 5.02}, "conductivity_over_the_bulk's_if_all_states_had_one_lifetime": 0.647}}, "density_of_states_at_the_chemical_potential_per_eV_and_atom_of_the_conductor": 0.596, "the_bulk's_density_of_states": 0.258, "work_function_eV": 4.95, "excess_energy_eV_per_atom": 0.471, "excess_energy_per_nominal_surface_J_m2": 1.3}, "PBEsol+SOC": {"lengths_scaled_by": 0.9962, "ballistic_conductance_along": {"[100]": {"in_quanta_of_2e2_over_h": 6.56, "per_area_of_the_cross_section_per_fOhm_m2": 0.544, "the_bulk's_per_fOhm_m2": 0.48, "over_the_bulk's": 1.13, "quanta_with_the_chemical_potential_shifted_by_eV": {"-0.2": 6.06, "-0.1": 5.65, "+0.1": 6.06, "+0.2": 5.11}, "conductivity_over_the_bulk's_if_all_states_had_one_lifetime": 0.535}}, "density_of_states_at_the_chemical_potential_per_eV_and_atom_of_the_conductor": 0.518, "the_bulk's_density_of_states": 0.263}}, "agreement_on_the_conductance_per_area": {"[100]": {"range_across_methods_as_percent_of_their_mean": 23, "it_is": "above the bulk's in every method"}}, "inside_the_wire": {"about": "In r²SCAN. The shares of the conductance along [100] weigh each state by its projections on the atoms' spheres, which favour d orbitals.", "a_bond_joins_atoms_of_the_ideal_cut_within_A": 2.97, "percent_of_the_bulk's_bonds_lost": 21, "mean_change_in_a_bond's_length_percent": -1.3, "widest_distance_across_between_nuclei_A": 10.0, "percent_of_atoms_that_lost_a_bond": 67, "percent_of_the_conductance_on_those": 65}, "structure_in_r²SCAN": {"repeat_A": [[3.9467, 0.0, 0.0]], "currents'_directions": {"[100]": [1.0, 0.0, 0.0]}, "atoms_A": [["Si", 0.0, 5.6, 9.942], ["Pt", 1.973, 5.6, 8.453], ["Pt", 1.973, 5.6, 11.341], ["Pt", 0.0, 7.589, 8.504], ["Pt", 0.0, 3.611, 8.504], ["Pt", 0.0, 7.587, 11.347], ["Pt", 0.0, 3.613, 11.347], ["Si", 1.973, 7.693, 7.035], ["Si", 1.973, 3.507, 7.035], ["Pt", 1.973, 5.6, 5.575], ["Si", 0.0, 9.666, 9.961], ["Si", 0.0, 1.534, 9.961], ["Si", 1.973, 7.687, 12.883], ["Si", 1.973, 3.513, 12.883], ["Pt", 1.973, 9.503, 8.592], ["Pt", 1.973, 1.697, 8.592], ["Pt", 1.973, 9.499, 11.326], ["Pt", 1.973, 1.701, 11.326], ["Pt", 0.0, 7.515, 5.749], ["Pt", 0.0, 3.685, 5.749], ["Pt", 1.973, 5.6, 14.136], ["Pt", 0.0, 7.435, 14.11], ["Pt", 0.0, 3.765, 14.11], ["Si", 0.0, 5.6, 4.328]]}, "run_times": ["r²SCAN relaxation of a bulk crystal, in VASP, 2 runs (3 atoms): 96 to 104 s each on 16 vCPUs (AMD EPYC, Intel Xeon).", "r²SCAN bands of a bulk crystal, in VASP (3 atoms): 668 s on 32 vCPUs (AMD EPYC).", "PBEsol relaxation of a bulk crystal, in VASP, 2 runs (3 atoms): 15 to 35 s each on 16 vCPUs (AMD EPYC).", "PBEsol bands of a bulk crystal, in VASP (3 atoms): 210 s on 32 vCPUs (AMD EPYC).", "RPBE relaxation of a bulk crystal, in VASP, 2 runs (3 atoms): 19 to 112 s each on 16 vCPUs (AMD EPYC, Intel Xeon).", "RPBE bands of a bulk crystal, in VASP (3 atoms): 232 s on 32 vCPUs (Intel Xeon).", "PBEsol bands with spin–orbit coupling of a bulk crystal, in VASP (3 atoms): 2,504 s on 32 vCPUs (AMD EPYC).", "PBEsol relaxation of a wire, in VASP, 2 runs (24 atoms): 343 to 517 s each on 32 vCPUs (Intel Xeon).", "r²SCAN relaxation of a wire, in VASP (24 atoms): 536 s on 32 vCPUs (AMD EPYC).", "r²SCAN single point of a wire, in VASP, 4 runs (24 atoms): 709 to 1,221 s each on 32 vCPUs (AMD EPYC, Intel Xeon).", "r²SCAN bands of a wire, in VASP (24 atoms): 1,134 s on 32 vCPUs (AMD EPYC).", "r²SCAN single point of a bulk crystal, in VASP (3 atoms): 187 s on 16 vCPUs (AMD EPYC).", "PBEsol bands of a wire, in VASP (24 atoms): 982 s on 32 vCPUs (AMD EPYC).", "PBEsol single point of a bulk crystal, in VASP (3 atoms): 32 s on 16 vCPUs (AMD EPYC).", "RPBE bands of a wire, in VASP (24 atoms): 740 s on 32 vCPUs (AMD EPYC).", "RPBE single point of a bulk crystal, in VASP (3 atoms): 66 s on 16 vCPUs (AMD EPYC).", "PBEsol bands with spin–orbit coupling of a wire, in VASP (24 atoms): 2,783 s on 32 vCPUs (AMD EPYC)."]}